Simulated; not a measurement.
{"series": "Permittivity and gap: rutile TiO₂, as a (hkl) film strained 50% of the way to the lattice of WO₂", "what_changes": "the film's plane", "about": "These values are gathered from the members' own records, and the series may have further members that aren't given here. A pair of members is compared in the methods that have both. The methods disagree on it if two put it in opposite orders, each by more than any stated margin, and it's otherwise too close to tell if one is within that margin. Signs are counted likewise. A percentage is null where the mean size is within the margin. Agreement between methods doesn't show that they're right.", "quantities": [{"quantity": "1000 over the static permittivity normal to the film", "methods_and_checks": ["DFT in VASP at 0 K, in small ordered cells, from structures that the learned potential PET-MAD proposed. Each functional has its own relaxations. A ferroelectric cell's permittivity is that of one frozen domain. So a dopant or strain that makes it more polar can lower it here, and yet raise it at room temperature, by bringing the Curie point nearer. No such permittivity has a check against measurements. Of the checks against measurements that bear on such cells, r²SCAN+rVV10 passed 1 and missed 3, as the members' records say. Undoped rutile TiO₂ is much too soft here. Its permittivity in r²SCAN+rVV10 is about 270 along a and 440 along c, against a measured 90 and 167 at room temperature, and 115 and 251 at 4 K (Samara and Peercy). So it probably turns polar too readily with strain or dopants. In PBEsol even the stress-free crystal distorts, by its vibration at (½, ½, ¼), which the real one doesn't."], "members": [{"member": "(001)", "r²SCAN+rVV10": 5.6, "PBEsol": 5.2, "LDA": 4.6}, {"member": "(100)", "note": "Its own record lists a doubt.", "r²SCAN+rVV10": 6.1, "PBEsol": 7.3, "LDA": 7.7}, {"member": "(101)", "note": "Its own record lists a doubt.", "r²SCAN+rVV10": 4.7, "PBEsol": 4.1, "LDA": 3.3}, {"member": "(110)", "r²SCAN+rVV10": 10.7, "PBEsol": 9.0, "LDA": 12.2}, {"member": "(111)", "r²SCAN+rVV10": 6.1, "PBEsol": 4.8, "LDA": 6.2}], "agreement": {"margin": 0.3, "all methods": {"on_each_member's_sign": {"agree": 5, "disagree": 0}, "on_each_pair's_order": {"agree": 8, "disagree": 1, "too_close_to_tell": 1}}, "PBEsol against r²SCAN+rVV10": {"on_each_member's_sign": {"agree": 5, "disagree": 0}, "on_each_pair's_order": {"agree": 8, "disagree": 1, "too_close_to_tell": 1}, "mean_difference": -0.56, "mean_absolute_difference_as_percent_of_the_mean_size": 15.7, "mean_absolute_difference_in_changes_between_members_as_percent_of_their_mean_size": 53.6}, "LDA against r²SCAN+rVV10": {"on_each_member's_sign": {"agree": 5, "disagree": 0}, "on_each_pair's_order": {"agree": 9, "disagree": 0, "too_close_to_tell": 1}, "mean_difference": 0.16, "mean_absolute_difference_as_percent_of_the_mean_size": 16.9, "mean_absolute_difference_in_changes_between_members_as_percent_of_their_mean_size": 68.0}}}, {"quantity": "1000 over the mean static permittivity", "methods_and_checks": ["DFT in VASP at 0 K, in small ordered cells, from structures that the learned potential PET-MAD proposed. Each functional has its own relaxations. A ferroelectric cell's permittivity is that of one frozen domain. So a dopant or strain that makes it more polar can lower it here, and yet raise it at room temperature, by bringing the Curie point nearer. No such permittivity has a check against measurements. Of the checks against measurements that bear on such cells, r²SCAN+rVV10 passed 1 and missed 3, as the members' records say. Undoped rutile TiO₂ is much too soft here. Its permittivity in r²SCAN+rVV10 is about 270 along a and 440 along c, against a measured 90 and 167 at room temperature, and 115 and 251 at 4 K (Samara and Peercy). So it probably turns polar too readily with strain or dopants. In PBEsol even the stress-free crystal distorts, by its vibration at (½, ½, ¼), which the real one doesn't."], "members": [{"member": "(001)", "r²SCAN+rVV10": 7.8, "PBEsol": 7.9, "LDA": 7.0}, {"member": "(100)", "note": "Its own record lists a doubt.", "r²SCAN+rVV10": 4.4, "PBEsol": 4.8, "LDA": 5.4}, {"member": "(101)", "note": "Its own record lists a doubt.", "r²SCAN+rVV10": 4.5, "PBEsol": 4.5, "LDA": 3.1}, {"member": "(110)", "r²SCAN+rVV10": 9.5, "PBEsol": 8.3, "LDA": 9.5}, {"member": "(111)", "r²SCAN+rVV10": 6.7, "PBEsol": 5.4, "LDA": 6.9}], "agreement": {"margin": 0.3, "all methods": {"on_each_member's_sign": {"agree": 5, "disagree": 0}, "on_each_pair's_order": {"agree": 8, "disagree": 0, "too_close_to_tell": 2}}, "PBEsol against r²SCAN+rVV10": {"on_each_member's_sign": {"agree": 5, "disagree": 0}, "on_each_pair's_order": {"agree": 9, "disagree": 0, "too_close_to_tell": 1}, "mean_difference": -0.4, "mean_absolute_difference_as_percent_of_the_mean_size": 9.1, "mean_absolute_difference_in_changes_between_members_as_percent_of_their_mean_size": 34.8}, "LDA against r²SCAN+rVV10": {"on_each_member's_sign": {"agree": 5, "disagree": 0}, "on_each_pair's_order": {"agree": 8, "disagree": 0, "too_close_to_tell": 2}, "mean_difference": -0.2, "mean_absolute_difference_as_percent_of_the_mean_size": 10.3, "mean_absolute_difference_in_changes_between_members_as_percent_of_their_mean_size": 43.0}}}, {"quantity": "the permittivity between fields of ±1 MV/cm normal to the film", "methods_and_checks": ["DFT in VASP at 0 K, in small ordered cells, from structures that the learned potential PET-MAD proposed. Each functional has its own relaxations. Of the checks against measurements that bear on such cells, r²SCAN+rVV10 passed none and missed 1, as the members' records say."], "members": [{"member": "(001)", "r²SCAN+rVV10": 187.0, "PBEsol": 209.0, "LDA": 244.0}, {"member": "(100)", "note": "Its own record lists a doubt.", "r²SCAN+rVV10": 150.0, "PBEsol": 194.0, "LDA": 124.0}, {"member": "(101)", "note": "Its own record lists a doubt.", "r²SCAN+rVV10": 320.0, "PBEsol": 435.0, "LDA": 337.0}, {"member": "(110)", "r²SCAN+rVV10": 90.2, "PBEsol": 105.0, "LDA": 80.3}, {"member": "(111)", "r²SCAN+rVV10": 155.0, "PBEsol": 188.0, "LDA": 154.0}], "agreement": {"margin": 9.6, "all methods": {"on_each_member's_sign": {"agree": 5, "disagree": 0}, "on_each_pair's_order": {"agree": 9, "disagree": 0, "too_close_to_tell": 1}}, "PBEsol against r²SCAN+rVV10": {"on_each_member's_sign": {"agree": 5, "disagree": 0}, "on_each_pair's_order": {"agree": 9, "disagree": 0, "too_close_to_tell": 1}, "mean_difference": 45.8, "mean_absolute_difference_as_percent_of_the_mean_size": 25.4, "mean_absolute_difference_in_changes_between_members_as_percent_of_their_mean_size": 44.8}, "LDA against r²SCAN+rVV10": {"on_each_member's_sign": {"agree": 5, "disagree": 0}, "on_each_pair's_order": {"agree": 9, "disagree": 0, "too_close_to_tell": 1}, "mean_difference": 7.42, "mean_absolute_difference_as_percent_of_the_mean_size": 12.3, "mean_absolute_difference_in_changes_between_members_as_percent_of_their_mean_size": 38.8}}}, {"quantity": "the gap, in eV", "methods_and_checks": ["DFT in VASP at 0 K, in small ordered cells, from structures that the learned potential PET-MAD proposed. Each functional has its own relaxations, but for the hybrids and any G₀W₀, which are on the r²SCAN+rVV10 structures. Of the checks against measurements that bear on such cells, HSE06 passed 1 and missed none, as the members' records say."], "members": [{"member": "(001)", "r²SCAN+rVV10": 2.4, "PBEsol": 2.07, "LDA": 2.0, "HSE06": 3.57, "dielectric-dependent hybrid": 3.3}, {"member": "(100)", "note": "Its own record lists a doubt.", "r²SCAN+rVV10": 2.34, "PBEsol": 2.01, "LDA": 1.98, "HSE06": 3.51, "dielectric-dependent hybrid": 3.15}, {"member": "(101)", "note": "Its own record lists a doubt.", "r²SCAN+rVV10": 2.31, "PBEsol": 1.99, "LDA": 1.92, "HSE06": 3.49, "dielectric-dependent hybrid": 3.16}, {"member": "(110)", "r²SCAN+rVV10": 2.34, "PBEsol": 1.99, "LDA": 1.95, "HSE06": 3.52, "dielectric-dependent hybrid": 3.21}, {"member": "(111)", "r²SCAN+rVV10": 2.32, "PBEsol": 1.97, "LDA": 1.93, "HSE06": 3.5, "dielectric-dependent hybrid": 3.19}], "agreement": {"margin": 0.02, "all methods": {"on_each_member's_sign": {"agree": 5, "disagree": 0}, "on_each_pair's_order": {"agree": 3, "disagree": 2, "too_close_to_tell": 5}}, "PBEsol against r²SCAN+rVV10": {"on_each_member's_sign": {"agree": 5, "disagree": 0}, "on_each_pair's_order": {"agree": 4, "disagree": 0, "too_close_to_tell": 6}, "mean_difference": -0.336, "mean_absolute_difference_as_percent_of_the_mean_size": 14.3, "mean_absolute_difference_in_changes_between_members_as_percent_of_their_mean_size": 40.0}, "LDA against r²SCAN+rVV10": {"on_each_member's_sign": {"agree": 5, "disagree": 0}, "on_each_pair's_order": {"agree": 5, "disagree": 0, "too_close_to_tell": 5}, "mean_difference": -0.386, "mean_absolute_difference_as_percent_of_the_mean_size": 16.5, "mean_absolute_difference_in_changes_between_members_as_percent_of_their_mean_size": 40.0}, "HSE06 against r²SCAN+rVV10": {"on_each_member's_sign": {"agree": 5, "disagree": 0}, "on_each_pair's_order": {"agree": 5, "disagree": 0, "too_close_to_tell": 5}, "mean_difference": 1.18, "mean_absolute_difference_as_percent_of_the_mean_size": 50.2, "mean_absolute_difference_in_changes_between_members_as_percent_of_their_mean_size": 15.0}, "dielectric-dependent hybrid against r²SCAN+rVV10": {"on_each_member's_sign": {"agree": 5, "disagree": 0}, "on_each_pair's_order": {"agree": 5, "disagree": 0, "too_close_to_tell": 5}, "mean_difference": 0.86, "mean_absolute_difference_as_percent_of_the_mean_size": 36.7, "mean_absolute_difference_in_changes_between_members_as_percent_of_their_mean_size": 100.0}}}]}